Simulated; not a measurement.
{"material": "NiSi₂ on β-Ga₂O₃(100)", "family": "contacts to zinc oxide and gallium oxide", "design": {"semiconductor": "beta-Ga2O3", "face": "(100)", "contact": "NiSi2"}, "name": "NiSi₂ on β-Ga₂O₃(100)", "semiconductor": "beta-Ga2O3", "semiconductor_face": "(100)", "contact": "NiSi2", "contact_structure": "fluorite type", "contact_space_group": "Fm-3m", "spin": "none, so any magnetic order is left out", "terminating_element": null, "segregated_element": null, "method": "Periodic cells of alternating semiconductor and contact, each with two interfaces and its own orientation of the contact, which takes the strain. The learned potential PET-MAD chose each cell's endings and arrangement. The DFT code then relaxed all but the semiconductor's middle in r²SCAN (PAW, 480 eV). A barrier joins r²SCAN's Fermi level to the bulk's HSE06 band edges through the electrostatic potential in that middle. It and the interface energy are means of the cell's two interfaces. The interface energy is against the bulk semiconductor and the strained contact, whose strain energy is the learned potential's, at the chemical potentials given, which are in the middle of any range that is left free, and against the pure element for any added atoms. That with no reservoir has each cell at the potentials that favour it least, of those that the two crystals allow. A relaxation has settled once its forces are under 0.12 eV/Å and the next step promises under 0.03 eV, or once they are under 0.35 eV/Å and two steps have gained under 0.03 eV.", "check_against_measurements": {"summary": "This method failed its comparison with measurements on such contacts. Against published electron barriers of 28 contacts on ZnO and β-Ga₂O₃, it was 0.57 eV off (root mean square), and 0.28 eV too low on average. The difference between two contacts was 0.75 eV off, which is worse than the 0.25 eV of predicting none, as it makes barriers vary with the metal far more than measured ones do. Compounds and interface energies are unchecked. That comparison came before the search was made to favour stoichiometric faces, and a rerun of most of its cases was still worse than predicting none. The calculated gaps of ZnO and β-Ga₂O₃ are only 2.50 and 4.19 eV, against a measured 3.35 (as quoted in Allen's thesis, University of Canterbury, 2008) and 4.88 (as quoted by Mock et al., Physical Review B 96, 245205, 2017), so hole barriers are probably too low. So these values are this method's, and aren't known to be a real contact's.", "properties": {}}, "notes": ["every interface is clean and at 0 K; the search lets the outer 3 to 4 Å of each crystal mix, which for a reactive metal can take up most or all of the contact, as that may be only 11 Å thick", "the search is short and can miss the lowest arrangement, and the barriers have no image lowering or band bending", "the k-mesh is shifted to leave out the zone's centre, so states at a band's very edge aren't sampled; a negative barrier means that the Fermi level lies in the band, and its size is rough", "in choosing the cells, any more or less O than a stoichiometric face has was priced at whichever end of the semiconductor's range of chemical potentials favours it least"], "caution": "Some of these results are doubtful; see the notes after them.", "electron_barrier_eV": 0.39, "hole_barrier_eV": 3.8, "hse06_band_gap_eV": 4.19, "interface_energy_J_per_m2": 1.51, "interface_energy_with_no_reservoir_J_per_m2": 1.94, "values_are": "means over the cells", "cells_without_a_result": 0, "barrier_standard_error_eV": 0.38, "barrier_standard_error_is": "from the difference between a cell's two interfaces", "chemical_potentials_against_the_elements_eV": {"Ga": -2.61, "O": -1.74, "Ni": -0.53, "Si": -0.26}, "cells": [{"contact_face": "(100)", "contact_strains_percent": [0.9, -3.5], "area_angstrom2": 70.6, "formula": "Ga68Ni31O102Si51", "electron_barrier_eV": 0.16, "hole_barrier_eV": 4.03, "interface_energy_J_per_m2": 1.62, "rough_electron_barriers_at_the_semiconductors_upper_and_lower_faces_from_the_field_in_its_middle_eV": [0.09, 0.22], "k_mesh": [4, 4, 1], "largest_force_eV_per_angstrom": 0.098, "relaxation_settled": true, "thickest_mixed_layer_angstrom": 1.3, "contact_atoms": 82, "contact_atoms_over_3.6_angstrom_from_the_semiconductors": 50, "structure_from_the_learned_potential": {"lattice_angstrom": [[6.077, 5.808, 0.0], [-6.077, 5.808, 0.0], [-1.496, 1.897, 41.241]], "species": ["Ni", "Ni", "Ni", "Ni", "Ni", "Si", "Si", "Si", "Si", "Si", "Si", "Si", "Si", "Si", "Si", "Ni", "Ni", "Ni", "Ni", "Ni", "Ni", "O", "O", "O", "O", "Ga", "O", "O", "O", "O", "Ga", "Ga", "Ga", "Ga", "Ga", "Ga", "Ga", "O", "O", "O", "O", "O", "O", "O", "O", "Ga", "Ga", "Ga", "Ga", "Ga", "Ga", "Ga", "Ga", "O", "O", "O", "O", "O", "O", "O", "O", "O", "O", "O", "O", "O", "O", "O", "O", "Ga", "Ga", "Ga", "Ga", "Ga", "Ga", "Ga", "Ga", "O", "O", "O", "O", "O", "O", "O", "O", "Ga", "Ga", "Ga", "Ga", "Ga", "Ga", "Ga", "Ga", "O", "O", "O", "O", "O", "O", "O", "O", "O", "O", "O", "O", "O", "O", "O", "O", "Ga", "Ga", "Ga", "Ga", "Ga", "Ga", "Ga", "Ga", "O", "O", "O", "O", "O", "O", "O", "O", "Ga", "Ga", "Ga", "Ga", "Ga", "Ga", "Ga", "Ga", "O", "O", "O", "O", "O", "O", "O", "O", "O", "O", "O", "O", "O", "O", "O", "O", "Ga", "Ga", "Ga", "Ga", "Ga", "Ga", "Ga", "Ga", "O", "O", "O", "O", "O", "O", "O", "O", "Ga", "Ga", "Ga", "Ga", "O", "Ga", "Ga", "Ga", "O", "Ga", "O", "O", "O", "O", "O", "O", "O", "Si", "O", "O", "Si", "O", "O", "Ga", "O", "Ga", "Ga", "Ga", "Ni", "Ni", "Ni", "Ni", "Ni", "Si", "Si", "Si", "Si", "Si", "Si", "Si", "Si", "Si", "Ni", "Ni", "Ni", "Ni", "Ni", "Si", "Si", "Si", "Si", "Si", "Si", "Si", "Si", "Si", "Si", "Ni", "Ni", "Ni", "Ni", "Ni", "Si", "Si", "Si", "Si", "Si", "Si", "Si", "Si", "Si", "Si", "Ni", "Ni", "Ni", "Ni", "Ni", "Si", "Si", "Si", "Si", "Si", "Si", "Si", "Si", "Si", "Si"], "cartesian_positions_angstrom": [[0.303, 5.671, -15.707], [-3.353, 6.807, -15.709], [1.553, 9.142, -15.682], [-0.892, 2.201, -15.673], [3.969, 4.515, -15.616], [2.096, 5.156, -14.301], [-1.518, 6.201, -14.312], [-0.197, 9.663, -14.267], [0.935, 1.636, -14.272], [-2.739, 2.777, -14.261], [-2.769, 8.462, -14.241], [0.888, 7.399, -14.23], [4.566, 6.362, -14.186], [-0.266, 3.928, -14.21], [-3.902, 5.094, -14.206], [-5.756, 5.66, -13.107], [4.006, 4.477, -13.052], [-0.924, 7.932, -13.054], [1.589, 3.428, -13.038], [2.689, 6.866, -13.011], [-2.079, 4.48, -13.019], [1.695, 7.361, -11.123], [-1.534, 7.464, -11.072], [-1.554, 4.26, -11.058], [1.445, 4.162, -11.009], [0.03, 8.806, -10.914], [4.485, 4.286, -10.997], [-1.498, 1.686, -10.974], [1.535, 10.023, -10.968], [1.501, 1.611, -10.953], [3.017, 2.894, -10.808], [-3.029, 2.931, -10.768], [-0.01, 2.873, -10.737], [1.535, 5.814, -10.079], [-1.51, 5.868, -10.074], [4.546, 5.885, -10.019], [-4.549, 5.817, -9.994], [0.012, 5.86, -9.072], [-3.003, 5.862, -9.023], [3.021, 5.85, -9.014], [-0.01, 0.047, -9.006], [0.005, 8.687, -8.989], [3.035, 2.906, -8.913], [-3.031, 2.912, -8.882], [-0.014, 2.928, -8.857], [-1.501, 8.736, -7.883], [1.496, 8.734, -7.869], [1.528, 2.932, -7.828], [-1.53, 2.936, -7.796], [0.003, 5.767, -7.048], [3.037, 5.746, -7.038], [-3.033, 5.757, -7.039], [-0.003, 11.553, -7.033], [-4.559, 4.548, -7.042], [4.562, 4.536, -7.027], [1.516, 4.554, -7.01], [-1.513, 4.564, -6.996], [-1.505, 7.156, -6.922], [1.507, 7.152, -6.916], [-4.55, 7.143, -6.907], [4.552, 7.138, -6.897], [-3.038, 5.961, -5.074], [0.003, 0.151, -5.073], [0.001, 5.964, -5.07], [3.037, 5.96, -5.074], [-3.038, 8.578, -4.931], [0.0, 2.77, -4.931], [0.0, 8.578, -4.931], [3.038, 8.578, -4.931], [-1.519, 7.369, -4.864], [1.519, 1.561, -4.864], [1.519, 7.369, -4.864], [-1.519, 1.561, -4.864], [-3.038, 4.38, -4.054], [0.0, 10.188, -4.054], [0.0, 4.38, -4.054], [3.038, 4.38, -4.054], [-1.519, 4.423, -3.02], [-4.557, 4.423, -3.02], [1.519, 4.423, -3.02], [4.557, 4.423, -3.02], [-1.519, 7.234, -2.931], [-4.557, 7.234, -2.931], [1.519, 7.234, -2.931], [4.557, 7.234, -2.931], [0.0, 7.276, -1.897], [-3.038, 7.276, -1.897], [3.038, 7.276, -1.897], [0.0, 1.469, -1.897], [-1.519, 4.288, -1.087], [1.519, 10.096, -1.087], [1.519, 4.288, -1.087], [-1.519, 10.096, -1.087], [0.0, 3.079, -1.02], [-3.038, 3.079, -1.02], [3.038, 3.079, -1.02], [0.0, 8.886, -1.02], [0.0, 5.69, -0.913], [-3.038, 5.69, -0.913], [3.038, 5.69, -0.913], [0.0, 11.498, -0.913], [-1.519, 4.504, 0.913], [-4.557, 4.504, 0.913], [1.519, 4.504, 0.913], [4.557, 4.504, 0.913], [-1.519, 7.116, 1.02], [-4.557, 7.116, 1.02], [1.519, 7.116, 1.02], [4.557, 7.116, 1.02], [0.0, 5.907, 1.087], [-3.038, 5.907, 1.087], [3.038, 5.907, 1.087], [0.0, 0.099, 1.087], [-1.519, 2.918, 1.897], [1.519, 8.726, 1.897], [1.519, 2.918, 1.897], [-1.519, 8.726, 1.897], [0.0, 2.961, 2.931], [-3.038, 2.961, 2.931], [3.038, 2.961, 2.931], [0.0, 8.769, 2.931], [0.0, 5.772, 3.02], [-3.038, 5.772, 3.02], [3.038, 5.772, 3.02], [0.0, 11.58, 3.02], [1.519, 5.814, 4.054], [-1.519, 5.814, 4.054], [4.557, 5.814, 4.054], [-4.557, 5.814, 4.054], [0.0, 2.826, 4.864], [3.038, 8.634, 4.864], [-3.038, 8.634, 4.864], [0.0, 8.634, 4.864], [1.519, 1.616, 4.931], [-1.519, 1.616, 4.931], [-1.519, 7.424, 4.931], [1.519, 7.424, 4.931], [1.525, 4.236, 5.072], [-1.522, 4.236, 5.072], [-1.529, 10.045, 5.077], [1.524, 10.046, 5.069], [-0.005, 8.867, 6.89], [0.018, 3.039, 6.893], [-3.047, 3.054, 6.912], [3.031, 3.028, 6.924], [0.005, 5.655, 6.996], [-0.006, 11.462, 7.021], [3.036, 5.641, 7.052], [-3.042, 5.661, 7.052], [-1.514, 4.452, 7.021], [-4.564, 4.456, 7.026], [1.519, 4.435, 7.044], [4.553, 4.442, 7.049], [0.007, 7.273, 7.823], [0.018, 1.466, 7.861], [3.017, 7.268, 7.874], [-3.064, 7.273, 7.911], [-1.507, 1.49, 8.891], [1.484, 7.376, 8.92], [-1.502, 7.334, 8.922], [-1.475, 4.329, 8.965], [-4.578, 7.214, 9.012], [1.496, 10.199, 9.021], [1.515, 4.285, 9.004], [-1.514, 10.068, 9.042], [-3.009, 4.286, 9.916], [-0.003, 10.122, 10.035], [0.011, 4.377, 10.036], [3.028, 4.39, 10.037], [3.026, 6.044, 10.794], [4.459, 7.393, 10.782], [-1.364, 7.341, 10.786], [1.562, 7.215, 10.878], [-2.799, 5.889, 10.924], [1.379, 1.533, 10.928], [3.015, 8.63, 10.996], [0.033, 5.982, 10.988], [-0.061, 2.759, 10.988], [-3.179, 8.574, 11.056], [0.061, 8.62, 11.175], [5.988, 5.827, 11.156], [4.255, 4.413, 12.534], [-2.798, 6.006, 12.596], [4.634, 7.072, 12.761], [-4.298, 6.537, 12.805], [5.345, 5.568, 12.81], [-1.814, 7.321, 12.849], [1.664, 7.428, 12.909], [2.972, 3.216, 13.071], [-1.972, 4.716, 13.119], [0.421, 8.877, 13.296], [3.308, 7.933, 13.667], [-0.152, 4.847, 13.811], [1.619, 6.258, 14.58], [0.597, 10.891, 14.521], [1.332, 3.205, 14.77], [-1.054, 7.498, 14.797], [-2.466, 4.009, 14.971], [0.638, 1.162, 15.933], [-2.997, 8.165, 15.969], [-0.537, 9.441, 15.998], [-0.516, 3.49, 16.119], [3.019, 7.938, 16.149], [-1.813, 5.832, 16.206], [-4.157, 4.656, 16.23], [1.914, 4.792, 16.223], [0.519, 7.037, 16.265], [-1.169, 1.767, 17.459], [3.706, 4.047, 17.457], [-3.619, 6.467, 17.552], [1.26, 8.724, 17.565], [0.016, 5.25, 17.618], [1.9, 4.663, 18.798], [0.615, 1.186, 18.764], [-0.59, 9.32, 18.789], [-1.811, 5.844, 18.849], [3.115, 8.13, 18.81], [-4.212, 4.681, 18.867], [0.638, 7.0, 18.919], [-0.586, 3.475, 18.867], [4.307, 5.814, 18.767], [-2.993, 8.179, 18.864], [-2.401, 4.083, 20.215], [2.484, 6.396, 20.191], [1.246, 2.926, 20.202], [0.041, 11.051, 20.192], [-1.182, 7.585, 20.23], [-0.567, 3.504, 21.525], [4.3, 5.823, 21.494], [-3.011, 8.157, 21.523], [-4.224, 4.658, 21.528], [0.658, 6.986, 21.528], [-0.565, 9.322, 21.582], [-1.784, 5.828, 21.582], [3.075, 8.14, 21.57], [1.864, 4.667, 21.576], [0.639, 1.177, 21.56], [1.264, 8.718, 22.912], [0.047, 5.248, 22.909], [-1.19, 1.752, 22.897], [3.682, 4.098, 22.906], [-3.614, 6.405, 22.892], [3.081, 8.142, 24.261], [1.867, 4.674, 24.256], [0.634, 1.162, 24.215], [-0.57, 9.311, 24.226], [-1.785, 5.826, 24.223], [-3.013, 8.15, 24.266], [-4.206, 4.661, 24.281], [0.661, 6.985, 24.304], [-0.582, 3.498, 24.274], [4.284, 5.827, 24.308]]}, "structure_relaxed_in_r2scan": {"lattice_angstrom": [[6.077, 5.808, 0.0], [-6.077, 5.808, 0.0], [-1.5, 1.868, 41.287]], "species": ["Ni", "Ni", "Ni", "Ni", "Ni", "Si", "Si", "Si", "Si", "Si", "Si", "Si", "Si", "Si", "Si", "Ni", "Ni", "Ni", "Ni", "Ni", "Ni", "O", "O", "O", "O", "Ga", "O", "O", "O", "O", "Ga", "Ga", "Ga", "Ga", "Ga", "Ga", "Ga", "O", "O", "O", "O", "O", "O", "O", "O", "Ga", "Ga", "Ga", "Ga", "Ga", "Ga", "Ga", "Ga", "O", "O", "O", "O", "O", "O", "O", "O", "O", "O", "O", "O", "O", "O", "O", "O", "Ga", "Ga", "Ga", "Ga", "Ga", "Ga", "Ga", "Ga", "O", "O", "O", "O", "O", "O", "O", "O", "Ga", "Ga", "Ga", "Ga", "Ga", "Ga", "Ga", "Ga", "O", "O", "O", "O", "O", "O", "O", "O", "O", "O", "O", "O", "O", "O", "O", "O", "Ga", "Ga", "Ga", "Ga", "Ga", "Ga", "Ga", "Ga", "O", "O", "O", "O", "O", "O", "O", "O", "Ga", "Ga", "Ga", "Ga", "Ga", "Ga", "Ga", "Ga", "O", "O", "O", "O", "O", "O", "O", "O", "O", "O", "O", "O", "O", "O", "O", "O", "Ga", "Ga", "Ga", "Ga", "Ga", "Ga", "Ga", "Ga", "O", "O", "O", "O", "O", "O", "O", "O", "Ga", "Ga", "Ga", "Ga", "O", "Ga", "Ga", "Ga", "O", "Ga", "O", "O", "O", "O", "O", "O", "O", "Si", "O", "O", "Si", "O", "O", "Ga", "O", "Ga", "Ga", "Ga", "Ni", "Ni", "Ni", "Ni", "Ni", "Si", "Si", "Si", "Si", "Si", "Si", "Si", "Si", "Si", "Ni", "Ni", "Ni", "Ni", "Ni", "Si", "Si", "Si", "Si", "Si", "Si", "Si", "Si", "Si", "Si", "Ni", "Ni", "Ni", "Ni", "Ni", "Si", "Si", "Si", "Si", "Si", "Si", "Si", "Si", "Si", "Si", "Ni", "Ni", "Ni", "Ni", "Ni", "Si", "Si", "Si", "Si", "Si", "Si", "Si", "Si", "Si", "Si"], "cartesian_positions_angstrom": [[0.286, 5.704, -15.746], [-3.363, 6.835, -15.717], [1.551, 9.165, -15.687], [-0.889, 2.229, -15.692], [3.964, 4.529, -15.598], [2.073, 5.195, -14.307], [-1.527, 6.229, -14.308], [-0.176, 9.682, -14.249], [0.939, 1.685, -14.235], [-2.733, 2.805, -14.252], [-2.775, 8.472, -14.216], [0.883, 7.418, -14.253], [4.557, 6.419, -14.178], [-0.259, 3.958, -14.233], [-3.89, 5.125, -14.178], [-5.778, 5.695, -13.111], [4.024, 4.516, -13.051], [-0.909, 7.97, -13.031], [1.605, 3.483, -13.008], [2.663, 6.897, -12.996], [-2.057, 4.491, -13.013], [1.694, 7.357, -11.085], [-1.565, 7.446, -11.027], [-1.524, 4.246, -10.997], [1.435, 4.162, -10.963], [0.057, 8.781, -10.942], [4.452, 4.276, -10.995], [-1.495, 1.687, -10.889], [1.564, 10.0, -10.9], [1.482, 1.617, -10.873], [3.003, 2.868, -10.8], [-3.01, 2.93, -10.763], [-0.013, 2.872, -10.702], [1.53, 5.808, -10.064], [-1.516, 5.86, -10.052], [4.538, 5.862, -10.01], [-4.552, 5.806, -9.985], [0.01, 5.859, -9.024], [-3.01, 5.856, -8.977], [3.016, 5.837, -8.976], [-0.017, 0.02, -8.972], [0.003, 8.688, -8.968], [3.035, 2.912, -8.878], [-3.029, 2.906, -8.848], [-0.01, 2.934, -8.806], [-1.496, 8.736, -7.886], [1.494, 8.736, -7.874], [1.534, 2.935, -7.814], [-1.532, 2.937, -7.785], [0.003, 5.761, -7.051], [3.036, 5.737, -7.038], [-3.035, 5.748, -7.038], [-0.004, 11.542, -7.034], [-4.561, 4.534, -6.985], [4.56, 4.522, -6.975], [1.516, 4.546, -6.949], [-1.515, 4.556, -6.94], [-1.506, 7.158, -6.884], [1.506, 7.155, -6.879], [-4.552, 7.142, -6.868], [4.551, 7.135, -6.859], [-3.039, 5.968, -5.041], [0.002, 0.157, -5.04], [0.0, 5.972, -5.036], [3.037, 5.967, -5.04], [-3.038, 8.578, -4.931], [0.0, 2.77, -4.931], [0.0, 8.578, -4.931], [3.038, 8.578, -4.931], [-1.519, 7.369, -4.864], [1.519, 1.561, -4.864], [1.519, 7.369, -4.864], [-1.519, 1.561, -4.864], [-3.038, 4.38, -4.054], [0.0, 10.188, -4.054], [0.0, 4.38, -4.054], [3.038, 4.38, -4.054], [-1.519, 4.423, -3.02], [-4.557, 4.423, -3.02], [1.519, 4.423, -3.02], [4.557, 4.423, -3.02], [-1.519, 7.234, -2.931], [-4.557, 7.234, -2.931], [1.519, 7.234, -2.931], [4.557, 7.234, -2.931], [0.0, 7.276, -1.897], [-3.038, 7.276, -1.897], [3.038, 7.276, -1.897], [0.0, 1.469, -1.897], [-1.519, 4.288, -1.087], [1.519, 10.096, -1.087], [1.519, 4.288, -1.087], [-1.519, 10.096, -1.087], [0.0, 3.079, -1.02], [-3.038, 3.079, -1.02], [3.038, 3.079, -1.02], [0.0, 8.886, -1.02], [0.0, 5.69, -0.913], [-3.038, 5.69, -0.913], [3.038, 5.69, -0.913], [0.0, 11.498, -0.913], [-1.519, 4.504, 0.913], [-4.557, 4.504, 0.913], [1.519, 4.504, 0.913], [4.557, 4.504, 0.913], [-1.519, 7.116, 1.02], [-4.557, 7.116, 1.02], [1.519, 7.116, 1.02], [4.557, 7.116, 1.02], [0.0, 5.907, 1.087], [-3.038, 5.907, 1.087], [3.038, 5.907, 1.087], [0.0, 0.099, 1.087], [-1.519, 2.918, 1.897], [1.519, 8.726, 1.897], [1.519, 2.918, 1.897], [-1.519, 8.726, 1.897], [0.0, 2.961, 2.931], [-3.038, 2.961, 2.931], [3.038, 2.961, 2.931], [0.0, 8.769, 2.931], [0.0, 5.772, 3.02], [-3.038, 5.772, 3.02], [3.038, 5.772, 3.02], [0.0, 11.58, 3.02], [1.519, 5.814, 4.054], [-1.519, 5.814, 4.054], [4.557, 5.814, 4.054], [-4.557, 5.814, 4.054], [0.0, 2.826, 4.864], [3.038, 8.634, 4.864], [-3.038, 8.634, 4.864], [0.0, 8.634, 4.864], [1.519, 1.616, 4.931], [-1.519, 1.616, 4.931], [-1.519, 7.424, 4.931], [1.519, 7.424, 4.931], [1.526, 4.227, 5.038], [-1.52, 4.228, 5.037], [-1.526, 10.036, 5.042], [1.526, 10.037, 5.035], [-0.006, 8.869, 6.856], [0.022, 3.043, 6.86], [-3.04, 3.056, 6.873], [3.033, 3.032, 6.885], [0.008, 5.665, 6.934], [0.003, 11.473, 6.956], [3.044, 5.653, 6.977], [-3.036, 5.677, 6.988], [-1.509, 4.46, 7.01], [-4.556, 4.463, 7.019], [1.526, 4.447, 7.039], [4.56, 4.452, 7.042], [0.004, 7.269, 7.813], [0.022, 1.462, 7.844], [3.02, 7.261, 7.859], [-3.058, 7.274, 7.899], [-1.502, 1.487, 8.848], [1.49, 7.362, 8.864], [-1.503, 7.331, 8.888], [-1.465, 4.357, 8.922], [-4.574, 7.219, 8.968], [1.516, 10.216, 8.97], [1.534, 4.311, 8.966], [-1.502, 10.109, 8.989], [-2.995, 4.316, 9.898], [0.014, 10.113, 10.004], [0.026, 4.399, 10.01], [3.052, 4.402, 10.032], [3.018, 6.072, 10.727], [4.457, 7.398, 10.759], [-1.35, 7.359, 10.782], [1.561, 7.255, 10.88], [-2.779, 5.895, 10.899], [1.383, 1.567, 10.909], [3.024, 8.636, 10.912], [0.046, 5.99, 10.946], [-0.062, 2.767, 10.905], [-3.164, 8.586, 10.982], [0.085, 8.591, 11.046], [6.022, 5.815, 11.109], [4.282, 4.399, 12.428], [-2.834, 6.049, 12.574], [4.658, 7.048, 12.688], [-4.315, 6.659, 12.707], [5.385, 5.536, 12.78], [-1.816, 7.344, 12.811], [1.735, 7.448, 12.889], [2.996, 3.238, 13.068], [-2.088, 4.743, 13.142], [0.574, 8.844, 13.557], [3.393, 7.846, 13.722], [-0.243, 4.956, 13.924], [1.647, 6.308, 14.636], [0.486, 10.897, 14.62], [1.334, 3.19, 14.787], [-1.059, 7.433, 14.809], [-2.475, 3.948, 14.986], [0.619, 1.165, 15.968], [-2.989, 8.154, 16.01], [-0.598, 9.433, 16.059], [-0.534, 3.45, 16.132], [3.019, 7.879, 16.183], [-1.853, 5.791, 16.211], [-4.18, 4.614, 16.243], [1.906, 4.779, 16.241], [0.491, 7.031, 16.308], [-1.184, 1.758, 17.515], [3.681, 4.035, 17.526], [-3.634, 6.437, 17.566], [1.242, 8.704, 17.598], [-0.016, 5.237, 17.625], [1.868, 4.653, 18.81], [0.606, 1.163, 18.786], [-0.609, 9.305, 18.817], [-1.829, 5.835, 18.865], [3.097, 8.126, 18.834], [-4.225, 4.665, 18.893], [0.622, 6.978, 18.949], [-0.602, 3.465, 18.897], [4.308, 5.801, 18.823], [-3.01, 8.158, 18.893], [-2.411, 4.076, 20.255], [2.467, 6.386, 20.221], [1.227, 2.905, 20.239], [0.042, 11.031, 20.238], [-1.196, 7.57, 20.272], [-0.58, 3.497, 21.561], [4.286, 5.817, 21.511], [-3.028, 8.15, 21.559], [-4.228, 4.646, 21.564], [0.646, 6.978, 21.557], [-0.568, 9.309, 21.629], [-1.795, 5.818, 21.626], [3.062, 8.124, 21.604], [1.849, 4.655, 21.603], [0.627, 1.16, 21.601], [1.268, 8.704, 22.944], [0.047, 5.239, 22.937], [-1.202, 1.736, 22.91], [3.667, 4.102, 22.923], [-3.631, 6.398, 22.922], [3.078, 8.127, 24.312], [1.859, 4.668, 24.303], [0.618, 1.158, 24.259], [-0.576, 9.31, 24.249], [-1.796, 5.821, 24.254], [-3.037, 8.15, 24.296], [-4.212, 4.655, 24.324], [0.652, 6.977, 24.35], [-0.59, 3.484, 24.303], [4.273, 5.824, 24.354]]}}, {"contact_face": "(311)", "contact_strains_percent": [1.7, -3.8], "area_angstrom2": 70.6, "formula": "Ga63Ni24O96Si40", "electron_barrier_eV": 0.62, "hole_barrier_eV": 3.56, "interface_energy_J_per_m2": 1.4, "rough_electron_barriers_at_the_semiconductors_upper_and_lower_faces_from_the_field_in_its_middle_eV": [-0.13, 1.37], "k_mesh": [4, 4, 1], "largest_force_eV_per_angstrom": 0.082, "relaxation_settled": true, "thickest_mixed_layer_angstrom": 0.0, "contact_atoms": 64, "contact_atoms_over_3.6_angstrom_from_the_semiconductors": 39, "structure_from_the_learned_potential": {"lattice_angstrom": [[6.077, 5.808, 0.0], [-6.077, 5.808, 0.0], [1.424, 0.43, 36.492]], "species": ["Ni", "Ni", "Ni", "Si", "Si", "Si", "Si", "Si", "Si", "Ni", "Ni", "Ni", "Si", "Si", "Si", "Ni", "Ni", "Si", "Si", "Ni", "Ni", "O", "O", "O", "O", "O", "O", "O", "O", "Ga", "Ga", "Ga", "Ga", "Ga", "Ga", "Ga", "O", "O", "O", "O", "O", "O", "O", "O", "Ga", "Ga", "Ga", "Ga", "Ga", "Ga", "Ga", "Ga", "O", "O", "O", "O", "O", "O", "O", "O", "O", "O", "O", "O", "O", "O", "O", "O", "Ga", "Ga", "Ga", "Ga", "Ga", "Ga", "Ga", "Ga", "O", "O", "O", "O", "O", "O", "O", "O", "Ga", "Ga", "Ga", "Ga", "Ga", "Ga", "Ga", "Ga", "O", "O", "O", "O", "O", "O", "O", "O", "O", "O", "O", "O", "O", "O", "O", "O", "Ga", "Ga", "Ga", "Ga", "Ga", "Ga", "Ga", "Ga", "O", "O", "O", "O", "O", "O", "O", "O", "Ga", "Ga", "Ga", "Ga", "Ga", "Ga", "Ga", "Ga", "O", "O", "O", "O", "O", "O", "O", "O", "O", "O", "O", "O", "O", "O", "O", "O", "Ga", "Ga", "Ga", "Ga", "Ga", "Ga", "Ga", "Ga", "O", "O", "O", "O", "O", "O", "O", "O", "Ga", "Ga", "Ga", "Ga", "Ga", "Ga", "O", "O", "O", "Ga", "O", "O", "O", "Ga", "O", "O", "Si", "Si", "Ni", "Ni", "Si", "Si", "Si", "Ni", "Ni", "Ni", "Si", "Si", "Si", "Si", "Si", "Si", "Ni", "Ni", "Ni", "Si", "Si", "Si", "Si", "Si", "Si", "Ni", "Ni", "Ni", "Si", "Si", "Si", "Si", "Si", "Si", "Ni", "Ni", "Ni", "Si", "Si", "Si", "Si", "Si", "Si"], "cartesian_positions_angstrom": [[-1.254, 4.918, -15.968], [4.828, 6.772, -15.901], [-1.278, 8.779, -15.933], [-3.55, 4.846, -15.657], [2.605, 6.826, -15.425], [2.465, 2.914, -15.219], [-1.822, 6.876, -14.744], [4.238, 4.876, -14.679], [-1.511, 2.863, -14.477], [-4.041, 6.635, -14.317], [2.02, 4.976, -14.288], [2.138, 8.741, -14.288], [-0.144, 8.751, -13.864], [-0.15, 0.789, -13.759], [-0.146, 4.982, -13.725], [-2.413, 4.836, -13.743], [0.665, 2.876, -13.622], [1.444, 6.938, -12.999], [-4.565, 4.711, -12.89], [-0.863, 6.94, -12.78], [-0.848, 10.528, -12.72], [1.918, 7.159, -11.383], [-4.259, 4.446, -11.243], [-1.806, 7.279, -11.175], [4.282, 4.387, -11.142], [1.498, 1.676, -10.998], [-1.452, 1.67, -10.975], [1.503, 4.168, -10.983], [-1.471, 4.205, -10.962], [-2.911, 2.922, -10.758], [3.057, 2.918, -10.747], [0.028, 2.928, -10.712], [1.55, 5.77, -10.06], [4.542, 5.852, -10.035], [-1.534, 5.844, -10.038], [-4.539, 5.914, -10.018], [0.022, 5.901, -9.074], [0.005, 0.005, -9.043], [3.028, 5.909, -9.002], [-3.04, 5.841, -8.988], [-3.071, 2.911, -8.907], [0.002, 8.707, -8.911], [3.053, 2.91, -8.868], [0.004, 2.896, -8.822], [-1.45, 8.743, -7.871], [1.446, 8.743, -7.868], [-1.544, 2.935, -7.818], [1.54, 2.938, -7.797], [0.002, 5.79, -7.059], [0.001, 11.529, -7.043], [3.037, 5.762, -7.032], [-3.038, 5.752, -7.025], [-1.511, 4.562, -7.009], [1.514, 4.57, -6.995], [4.544, 4.555, -6.988], [-4.544, 4.543, -6.971], [4.553, 7.149, -6.89], [-1.525, 7.146, -6.884], [-4.558, 7.142, -6.882], [1.529, 7.151, -6.878], [-3.037, 5.965, -5.046], [-0.002, 0.156, -5.057], [-0.0, 5.962, -5.055], [3.041, 5.965, -5.047], [-3.038, 8.578, -4.931], [0.0, 2.77, -4.931], [0.0, 8.578, -4.931], [3.038, 8.578, -4.931], [-1.519, 7.369, -4.864], [1.519, 1.561, -4.864], [1.519, 7.369, -4.864], [-1.519, 1.561, -4.864], [-3.038, 4.38, -4.054], [0.0, 10.188, -4.054], [0.0, 4.38, -4.054], [3.038, 4.38, -4.054], [-1.519, 4.423, -3.02], [-4.557, 4.423, -3.02], [1.519, 4.423, -3.02], [4.557, 4.423, -3.02], [-1.519, 7.234, -2.931], [-4.557, 7.234, -2.931], [1.519, 7.234, -2.931], [4.557, 7.234, -2.931], [0.0, 7.276, -1.897], [-3.038, 7.276, -1.897], [3.038, 7.276, -1.897], [0.0, 1.469, -1.897], [-1.519, 4.288, -1.087], [1.519, 10.096, -1.087], [1.519, 4.288, -1.087], [-1.519, 10.096, -1.087], [0.0, 3.079, -1.02], [-3.038, 3.079, -1.02], [3.038, 3.079, -1.02], [0.0, 8.886, -1.02], [0.0, 5.69, -0.913], [-3.038, 5.69, -0.913], [3.038, 5.69, -0.913], [0.0, 11.498, -0.913], [-1.519, 4.504, 0.913], [-4.557, 4.504, 0.913], [1.519, 4.504, 0.913], [4.557, 4.504, 0.913], [-1.519, 7.116, 1.02], [-4.557, 7.116, 1.02], [1.519, 7.116, 1.02], [4.557, 7.116, 1.02], [0.0, 5.907, 1.087], [-3.038, 5.907, 1.087], [3.038, 5.907, 1.087], [0.0, 0.099, 1.087], [-1.519, 2.918, 1.897], [1.519, 8.726, 1.897], [1.519, 2.918, 1.897], [-1.519, 8.726, 1.897], [0.0, 2.961, 2.931], [-3.038, 2.961, 2.931], [3.038, 2.961, 2.931], [0.0, 8.769, 2.931], [0.0, 5.772, 3.02], [-3.038, 5.772, 3.02], [3.038, 5.772, 3.02], [0.0, 11.58, 3.02], [1.519, 5.814, 4.054], [-1.519, 5.814, 4.054], [4.557, 5.814, 4.054], [-4.557, 5.814, 4.054], [0.0, 2.826, 4.864], [3.038, 8.634, 4.864], [-3.038, 8.634, 4.864], [0.0, 8.634, 4.864], [1.519, 1.616, 4.931], [-1.519, 1.616, 4.931], [-1.519, 7.424, 4.931], [1.519, 7.424, 4.931], [1.518, 4.231, 5.069], [-1.516, 4.236, 5.079], [-1.522, 10.044, 5.078], [1.524, 10.046, 5.073], [0.011, 8.883, 6.888], [3.008, 3.032, 6.917], [-3.029, 3.052, 6.902], [0.014, 3.018, 6.932], [0.009, 5.614, 7.01], [3.038, 5.647, 7.008], [-3.066, 5.667, 7.036], [0.012, 11.485, 7.048], [4.558, 4.461, 7.03], [-1.536, 4.447, 7.034], [1.525, 4.416, 7.041], [-4.561, 4.459, 7.043], [0.026, 7.263, 7.766], [3.078, 7.267, 7.835], [-3.094, 7.273, 7.906], [0.048, 1.465, 7.937], [-1.494, 7.298, 8.806], [1.533, 7.309, 8.838], [-1.544, 10.166, 8.977], [-1.55, 4.286, 8.984], [1.516, 4.264, 9.036], [-1.497, 1.466, 8.965], [-4.566, 4.403, 9.056], [1.51, 1.477, 9.117], [-0.032, 4.43, 9.966], [-0.04, 10.065, 9.983], [3.043, 4.37, 10.053], [-3.034, 4.353, 10.069], [-1.429, 7.263, 10.679], [1.502, 7.254, 10.747], [0.014, 6.001, 10.911], [0.028, 8.5, 10.936], [-2.849, 5.96, 10.972], [4.4, 7.238, 10.837], [2.951, 5.982, 10.97], [-2.834, 8.596, 11.002], [2.98, 8.555, 11.03], [-4.217, 7.298, 11.07], [-0.263, 2.967, 11.192], [5.681, 5.64, 11.264], [-0.391, 3.249, 12.896], [-0.295, 11.16, 12.964], [-2.624, 3.328, 13.476], [0.449, 7.132, 13.49], [1.213, 1.391, 13.473], [1.193, 9.244, 13.605], [1.249, 5.039, 13.655], [-1.098, 1.386, 14.076], [-0.976, 9.262, 14.127], [-0.978, 5.101, 14.156], [2.603, 7.154, 14.364], [2.874, 3.466, 14.385], [-3.232, 5.35, 14.383], [-1.397, 7.194, 15.046], [4.501, 5.306, 15.29], [-1.49, 3.306, 15.454], [-3.763, 7.296, 15.545], [2.31, 9.205, 15.748], [2.308, 5.289, 15.835], [0.066, 1.435, 16.107], [0.073, 5.274, 16.131], [0.071, 9.198, 16.119], [-4.269, 5.349, 16.81], [1.806, 7.262, 16.892], [1.844, 3.338, 16.919], [-0.374, 3.343, 17.441], [-0.427, 11.144, 17.34], [-0.453, 7.241, 17.296], [3.417, 5.314, 17.813], [-2.682, 7.258, 17.674], [-2.659, 3.361, 17.745], [-0.934, 9.185, 18.524], [-0.932, 5.306, 18.528], [-0.932, 1.428, 18.583], [2.895, 7.277, 18.968], [2.935, 3.353, 19.015], [-3.212, 5.312, 18.843], [0.691, 3.367, 19.485], [-5.422, 5.307, 19.383], [0.649, 7.26, 19.365], [-3.666, 7.214, 20.183], [2.41, 9.183, 20.212], [2.405, 5.331, 20.202]]}, "structure_relaxed_in_r2scan": {"lattice_angstrom": [[6.077, 5.808, 0.0], [-6.077, 5.808, 0.0], [1.433, 0.435, 36.415]], "species": ["Ni", "Ni", "Ni", "Si", "Si", "Si", "Si", "Si", "Si", "Ni", "Ni", "Ni", "Si", "Si", "Si", "Ni", "Ni", "Si", "Si", "Ni", "Ni", "O", "O", "O", "O", "O", "O", "O", "O", "Ga", "Ga", "Ga", "Ga", "Ga", "Ga", "Ga", "O", "O", "O", "O", "O", "O", "O", "O", "Ga", "Ga", "Ga", "Ga", "Ga", "Ga", "Ga", "Ga", "O", "O", "O", "O", "O", "O", "O", "O", "O", "O", "O", "O", "O", "O", "O", "O", "Ga", "Ga", "Ga", "Ga", "Ga", "Ga", "Ga", "Ga", "O", "O", "O", "O", "O", "O", "O", "O", "Ga", "Ga", "Ga", "Ga", "Ga", "Ga", "Ga", "Ga", "O", "O", "O", "O", "O", "O", "O", "O", "O", "O", "O", "O", "O", "O", "O", "O", "Ga", "Ga", "Ga", "Ga", "Ga", "Ga", "Ga", "Ga", "O", "O", "O", "O", "O", "O", "O", "O", "Ga", "Ga", "Ga", "Ga", "Ga", "Ga", "Ga", "Ga", "O", "O", "O", "O", "O", "O", "O", "O", "O", "O", "O", "O", "O", "O", "O", "O", "Ga", "Ga", "Ga", "Ga", "Ga", "Ga", "Ga", "Ga", "O", "O", "O", "O", "O", "O", "O", "O", "Ga", "Ga", "Ga", "Ga", "Ga", "Ga", "O", "O", "O", "Ga", "O", "O", "O", "Ga", "O", "O", "Si", "Si", "Ni", "Ni", "Si", "Si", "Si", "Ni", "Ni", "Ni", "Si", "Si", "Si", "Si", "Si", "Si", "Ni", "Ni", "Ni", "Si", "Si", "Si", "Si", "Si", "Si", "Ni", "Ni", "Ni", "Si", "Si", "Si", "Si", "Si", "Si", "Ni", "Ni", "Ni", "Si", "Si", "Si", "Si", "Si", "Si"], "cartesian_positions_angstrom": [[-1.255, 4.937, -15.947], [4.825, 6.776, -15.876], [-1.244, 8.779, -15.928], [-3.532, 4.85, -15.64], [2.615, 6.823, -15.421], [2.49, 2.912, -15.216], [-1.823, 6.899, -14.723], [4.238, 4.861, -14.663], [-1.492, 2.874, -14.449], [-4.037, 6.632, -14.294], [2.022, 4.976, -14.289], [2.173, 8.737, -14.285], [-0.104, 8.74, -13.851], [-0.146, 0.772, -13.727], [-0.115, 4.985, -13.65], [-2.385, 4.857, -13.723], [0.669, 2.872, -13.622], [1.469, 6.932, -13.0], [-4.555, 4.709, -12.89], [-0.853, 6.944, -12.748], [-0.827, 10.494, -12.701], [1.926, 7.165, -11.372], [-4.25, 4.435, -11.23], [-1.813, 7.293, -11.134], [4.261, 4.39, -11.112], [1.496, 1.684, -10.941], [-1.456, 1.681, -10.922], [1.497, 4.166, -10.917], [-1.468, 4.194, -10.89], [-2.915, 2.928, -10.763], [3.06, 2.927, -10.73], [0.028, 2.927, -10.689], [1.547, 5.784, -10.056], [4.536, 5.849, -10.036], [-1.539, 5.852, -10.035], [-4.54, 5.904, -10.016], [0.019, 5.905, -9.044], [0.003, 0.003, -9.02], [3.022, 5.914, -8.976], [-3.046, 5.832, -8.962], [-3.082, 2.913, -8.89], [0.005, 8.714, -8.889], [3.054, 2.911, -8.832], [0.002, 2.897, -8.787], [-1.451, 8.75, -7.864], [1.45, 8.75, -7.856], [-1.555, 2.94, -7.826], [1.54, 2.943, -7.79], [0.001, 5.783, -7.065], [-0.0, 11.536, -7.05], [3.035, 5.763, -7.037], [-3.039, 5.751, -7.028], [-1.515, 4.556, -6.972], [1.513, 4.566, -6.955], [4.546, 4.556, -6.954], [-4.549, 4.544, -6.932], [4.548, 7.154, -6.866], [-1.522, 7.145, -6.859], [-4.559, 7.143, -6.855], [1.526, 7.154, -6.852], [-3.037, 5.972, -5.019], [-0.004, 0.164, -5.029], [-0.002, 5.97, -5.028], [3.041, 5.973, -5.02], [-3.038, 8.578, -4.931], [0.0, 2.77, -4.931], [0.0, 8.578, -4.931], [3.038, 8.578, -4.931], [-1.519, 7.369, -4.864], [1.519, 1.561, -4.864], [1.519, 7.369, -4.864], [-1.519, 1.561, -4.864], [-3.038, 4.38, -4.054], [0.0, 10.188, -4.054], [0.0, 4.38, -4.054], [3.038, 4.38, -4.054], [-1.519, 4.423, -3.02], [-4.557, 4.423, -3.02], [1.519, 4.423, -3.02], [4.557, 4.423, -3.02], [-1.519, 7.234, -2.931], [-4.557, 7.234, -2.931], [1.519, 7.234, -2.931], [4.557, 7.234, -2.931], [0.0, 7.276, -1.897], [-3.038, 7.276, -1.897], [3.038, 7.276, -1.897], [0.0, 1.469, -1.897], [-1.519, 4.288, -1.087], [1.519, 10.096, -1.087], [1.519, 4.288, -1.087], [-1.519, 10.096, -1.087], [0.0, 3.079, -1.02], [-3.038, 3.079, -1.02], [3.038, 3.079, -1.02], [0.0, 8.886, -1.02], [0.0, 5.69, -0.913], [-3.038, 5.69, -0.913], [3.038, 5.69, -0.913], [0.0, 11.498, -0.913], [-1.519, 4.504, 0.913], [-4.557, 4.504, 0.913], [1.519, 4.504, 0.913], [4.557, 4.504, 0.913], [-1.519, 7.116, 1.02], [-4.557, 7.116, 1.02], [1.519, 7.116, 1.02], [4.557, 7.116, 1.02], [0.0, 5.907, 1.087], [-3.038, 5.907, 1.087], [3.038, 5.907, 1.087], [0.0, 0.099, 1.087], [-1.519, 2.918, 1.897], [1.519, 8.726, 1.897], [1.519, 2.918, 1.897], [-1.519, 8.726, 1.897], [0.0, 2.961, 2.931], [-3.038, 2.961, 2.931], [3.038, 2.961, 2.931], [0.0, 8.769, 2.931], [0.0, 5.772, 3.02], [-3.038, 5.772, 3.02], [3.038, 5.772, 3.02], [0.0, 11.58, 3.02], [1.519, 5.814, 4.054], [-1.519, 5.814, 4.054], [4.557, 5.814, 4.054], [-4.557, 5.814, 4.054], [0.0, 2.826, 4.864], [3.038, 8.634, 4.864], [-3.038, 8.634, 4.864], [0.0, 8.634, 4.864], [1.519, 1.616, 4.931], [-1.519, 1.616, 4.931], [-1.519, 7.424, 4.931], [1.519, 7.424, 4.931], [1.518, 4.225, 5.042], [-1.518, 4.229, 5.05], [-1.522, 10.039, 5.052], [1.523, 10.04, 5.048], [0.012, 8.881, 6.857], [3.009, 3.033, 6.882], [-3.029, 3.046, 6.876], [0.011, 3.015, 6.899], [0.01, 5.62, 6.956], [3.039, 5.657, 6.971], [-3.066, 5.669, 6.988], [0.008, 11.492, 7.009], [4.557, 4.467, 7.029], [-1.536, 4.45, 7.03], [1.527, 4.42, 7.044], [-4.563, 4.463, 7.049], [0.029, 7.258, 7.758], [3.085, 7.264, 7.851], [-3.099, 7.267, 7.899], [0.042, 1.462, 7.945], [-1.494, 7.291, 8.769], [1.531, 7.308, 8.813], [-1.547, 10.165, 8.946], [-1.553, 4.292, 8.946], [1.513, 4.272, 9.005], [-1.496, 1.463, 8.965], [-4.574, 4.408, 9.029], [1.514, 1.475, 9.076], [-0.039, 4.416, 9.953], [-0.049, 10.077, 9.979], [3.043, 4.365, 10.045], [-3.034, 4.349, 10.053], [-1.425, 7.26, 10.658], [1.49, 7.255, 10.75], [0.012, 5.999, 10.854], [0.018, 8.498, 10.881], [-2.835, 5.957, 10.927], [4.389, 7.24, 10.875], [2.936, 5.987, 10.916], [-2.833, 8.582, 10.953], [2.96, 8.554, 10.986], [-4.209, 7.278, 11.102], [-0.315, 2.976, 11.158], [5.631, 5.624, 11.251], [-0.378, 3.24, 12.883], [-0.314, 11.158, 12.967], [-2.621, 3.326, 13.47], [0.477, 7.136, 13.445], [1.14, 1.416, 13.454], [1.189, 9.261, 13.639], [1.257, 5.044, 13.654], [-1.123, 1.377, 14.059], [-0.972, 9.252, 14.095], [-0.953, 5.102, 14.117], [2.598, 7.158, 14.343], [2.886, 3.469, 14.359], [-3.198, 5.332, 14.383], [-1.408, 7.187, 15.008], [4.505, 5.292, 15.266], [-1.484, 3.308, 15.431], [-3.78, 7.286, 15.458], [2.33, 9.21, 15.734], [2.321, 5.297, 15.789], [0.061, 1.443, 16.076], [0.084, 5.26, 16.116], [0.089, 9.203, 16.101], [-4.282, 5.359, 16.765], [1.804, 7.257, 16.858], [1.857, 3.336, 16.865], [-0.341, 3.343, 17.411], [-0.434, 11.143, 17.304], [-0.457, 7.232, 17.233], [3.415, 5.316, 17.781], [-2.685, 7.264, 17.601], [-2.625, 3.363, 17.723], [-0.914, 9.178, 18.483], [-0.924, 5.307, 18.482], [-0.924, 1.431, 18.539], [2.901, 7.281, 18.914], [2.949, 3.337, 18.948], [-3.203, 5.324, 18.775], [0.713, 3.38, 19.457], [-5.408, 5.319, 19.33], [0.659, 7.268, 19.304], [-3.652, 7.208, 20.135], [2.443, 9.202, 20.151], [2.412, 5.327, 20.134]]}}], "notes_on_the_results": {"notes": ["in cell 1 one or more of the contact's atoms have at least four O neighbours, as in their oxide, which the mixed layer's thickness can miss; the barrier is that of this reacted interface", "at electron barriers under 0.31 eV the Fermi level is inside r²SCAN's own conduction band, whose electrons may hold the barrier up", "the search could add or remove atoms at the chemical potentials given, as if from a reservoir, and the interface energy includes what that gained; had the two crystals been their only source, with pure elements left over, the same cells would give 1.94 J/m², or less if those elements reacted in turn", "the valence edge is the highest level on the k-mesh, without spin–orbit coupling, so the gap and the hole barrier may be a little over this method's converged values"]}, "run_times": ["structure search with the learned potential PET-MAD, 2 runs (223 to 252 atoms): 869 to 957 s each on 16 vCPUs (AMD EPYC, Intel Xeon).", "r²SCAN relaxation, 2 runs (223 to 252 atoms): 354 to 427 s each on 16 vCPUs (AMD EPYC, Intel Xeon).", "r²SCAN single point (252 atoms): 685 s on 60 vCPUs (AMD EPYC).", "r²SCAN single point (223 atoms): 344 s on 16 vCPUs (AMD EPYC)."]}